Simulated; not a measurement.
{"formula": "WO3", "space_group": "Pm-3m", "property": "surface energy and band edges", "of": {"face": "(1 1 0)", "termination": "half a plane of O, with WO at 1.34 Å beneath it as cut"}, "method": {"name": "r²SCAN on a slab", "program": "dft"}, "notes": ["The cut leaves half of one plane on each side, and a face that ends in a whole plane can have very different values.", "The cut breaks 9.8 W–O (1.90 Å) bonds per nm², for the two new faces together.", "The slab is bare and stoichiometric. A learned potential (PET-OMat) chose its cut and starting positions, from which r²SCAN relaxed it.", "The values leave out spin–orbit coupling.", "The remaining notes are on the crystal's structure and ground state.", "With spin–orbit coupling a gap in r²SCAN is usually too narrow, so it needn't be nearer the real one than the gap without."], "caution": "Some of these results are doubtful; see the notes after them.", "structure": {"cell": {"a": 3.796}, "sites": [["W", "1a", 0, 0, 0], ["O", "3d", 0.5, 0, 0]], "relaxed_in": "r²SCAN", "starting_structure": "a calculated one from the Materials Project", "slab": {"atoms": 24, "thickness_A": 16.1, "surface_cell": {"a": 3.8, "b": 5.37, "gamma": 90.0}}}, "values": {"surface_energy_J_per_m2": null, "ionisation_energy_eV": null, "electron_affinity_eV": null}, "ground_state": {"method": "r²SCAN", "program": "dft", "energy_above_hull_meV_per_atom": 45, "magnetic_order": "none"}, "notes_on_the_results": {"notes": ["More than 3.5 Å below the face, neighbouring atoms move 0.6 Å against each other as the slab relaxes, so it may no longer be a piece of this crystal. So its figures are unreliable, and none is given as a value.", "The remaining notes are on the crystal's structure and ground state.", "The crystal lies 45 meV per atom above another structure of this formula, a measured one (COD 2106293) in space group P-1.", "At its size, the gap in r²SCAN is typically 20 to 40% too narrow, by our tests, and can be under half the real one."], "on_the_method": {"known_error": "None applies, since it gives no value."}}, "run_times": {"this_property": ["The learned potential PET-OMat, first guess at the structure, which DFT may not use (4 atoms): 8 s on 4 vCPUs (Intel Xeon).", "The learned potential PET-OMat, screening and relaxations of candidate slabs, 3 runs (at most 128 atoms): from 62 s (1 face) to 4.7 min (7 faces) on 16 vCPUs, summing to 7.9 min.", "r²SCAN relaxation in a fixed cell, 4 runs (cell with vacuum): from 11 s (32 atoms, 25 k-points, 7 steps) to 41 s (24 atoms, 30 k-points, 13 steps) on 16 vCPUs (AMD EPYC), summing to 1.8 min.", "r²SCAN single point, 6 runs: from 4 s (8 atoms, 320 k-points) to 34 s (24 atoms, 48 k-points, cell with vacuum) on 4 vCPUs (AMD EPYC), summing to 81 s.", "r²SCAN single point, 2 runs (cell with vacuum): 11 s (48 atoms, 36 k-points) and 31 s (56 atoms, 16 k-points) on 16 vCPUs (AMD EPYC).", "r²SCAN single point with band energies (48 atoms, 36 k-points, bands at 17 k-points, cell with vacuum): 27 s on 16 vCPUs (AMD EPYC).", "r²SCAN single point with band energies, 2 runs (4 atoms, bands at 1 k-point): 3 s (256 k-points) and 4 s (500 k-points) on 4 vCPUs (AMD EPYC).", "HSE06 single point (4 atoms, 256 k-points): 6 s on 16 vCPUs (AMD EPYC).", "HSE06 single point (32 atoms, 9 k-points, cell with vacuum): 96 s on 16 vCPUs (AMD EPYC).", "Together these used 3.5 vCPU-hours.", "These runs were for 3 cuts of its faces together."]}}